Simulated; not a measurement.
{"formula": "MgNiSb", "space_group": "F-43m", "property": "vacancy", "of": {"defect": "Sb vacancy", "ends_as": "Ni on Sb's site beside a vacancy of Ni", "charge": 0}, "method": {"name": "r²SCAN supercell, relaxed in a fixed cell", "program": "dft", "known_error": "In 25 pure metals the vacancy's energy was 0.3 eV from the measured one on average and up to 1.1 eV off; no alloy or metallic compound was checked, and of magnetic compounds only two oxides, whose O vacancies were 0.3 and 0.9 eV too high."}, "notes": ["It is in a supercell of 48 atoms that repeats every 10.4 Å.", "In the compound the chemical potential of Sb is at most its element's, and wherever it is lower, the vacancy costs less by as much.", "The values leave out spin–orbit coupling."], "caution": "Some of these results are doubtful; see the notes after them.", "values": {"formation_energy_with_its_atom_put_in_its_element_eV": 3.1, "the_same_with_no_atom_moved_eV": 3.89, "element_as": "rhombohedral Sb (space group R-3m)", "change_of_net_moment_muB": 0.0}, "structure": {"cell": {"a": 6.033}, "sites": [["Mg", "4a", 0, 0, 0], ["Ni", "4c", 0.25, 0.25, 0.25], ["Sb", "4b", 0.5, 0.5, 0.5]], "relaxed_in": "r²SCAN", "starting_structure": "a calculated one from the Materials Project"}, "ground_state": {"method": "r²SCAN", "program": "dft", "energy_above_hull_meV_per_atom": 0, "magnetic_order": "none"}, "notes_on_the_results": {"notes": ["The energy with no atom moved is rough, since it adds the gain by relaxing as found on the relaxation's coarser k-points.", "Relaxing moves the nearest atoms: 4 Ni by 0.07 to 2.32 Å inwards; 6 Mg by 0.04 to 0.34 Å inwards. That counts only the distance from the site, and the whole move is up to 2.90 Å. One Ni atom moves into the empty site and leaves its own, so the defect is an antisite beside a vacancy of Ni. The distances that shorten by 0.4 Å or more, to under 3.6 Å, are 3 Ni–Ni from 4.27 to 2.46 Å, 3 Mg–Ni from 5.00 to 2.82 Å and 3 Mg–Mg from 4.27 to 3.58 Å.", "The final run's finer k-points lowered the vacancy's energy by 0.20 eV, which is included. A learned potential (PET-OMat) gave DFT its first guess, and found no other low minimum by pushing the atoms around this vacancy. The potential also relaxed nearby atoms of other elements into the empty site. Only its lowest result was a further starting structure for DFT, with one Ni moved in from 2.6 Å away. That led to the lowest form. A form with the site still empty could persist behind a barrier, which wasn't calculated. Such a search can miss a still lower form. Also relaxed: the same site from its first guess, 0.33 eV higher (its largest move is Ni's 0.25 Å)."]}, "run_times": {"this_property": ["The learned potential PET-OMat, relaxations of a supercell with a vacancy (47 atoms, 1 defect position): 25 s on 16 vCPUs (AMD EPYC).", "r²SCAN relaxation in a fixed cell (47 atoms, 3×3×3 k-mesh, 3 steps): 19 s on 16 vCPUs (AMD EPYC).", "r²SCAN single point, 3 runs (47 atoms): from 26 s (3×3×3 k-mesh, spin-polarised) to 45 s (6×6×6 k-mesh) on 16 vCPUs (AMD EPYC), summing to 1.8 min.", "r²SCAN single point (47 atoms, 3×3×3 k-mesh): 40 s on 4 vCPUs (AMD EPYC).", "r²SCAN single point, 5 runs: from 4 s (3 atoms, 3,456 k-points) to 16 min (47 atoms, 3×3×3 k-mesh, spin-polarised) on 4 vCPUs, summing to 34 min.", "r²SCAN relaxation in a fixed cell, 2 runs (3×3×3 k-mesh, 4 steps): 2.5 min (47 atoms) and 4.5 min (48 atoms) on 4 vCPUs (Intel Xeon).", "Together these used 3.4 vCPU-hours.", "Its runs, timed or not, include those on the perfect crystal, but not any shared ones behind its element's energy.", "Besides those, the learned potential PET-OMat, relaxations with an atom of another element moved into the empty site: 4 min on 16 vCPUs (AMD EPYC), for 64 vacancies at once."]}}